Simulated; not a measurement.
{"formula": "Cu2MgSnTe4", "space_group": "I-42m", "property": "surface energy and band edges", "of": {"face": "(1 1 0)", "terminations": ["Cu2Te2, with MgSnTe2 at 2.19 Å beneath it as cut", "MgSnTe2, with Cu2Te2 at 2.19 Å beneath it as cut"]}, "method": {"name": "r²SCAN+rVV10 on a slab, with HSE06 for the band edges that are marked so", "program": "dft", "known_error": "In our tests on ten faces, ionisation energies were on average 0.4 eV off in HSE06 and 0.8 in r²SCAN, and up to 1.1 and 1.7 too low (MgO), and seven faces' affinities 0.3 and 0.4 eV off on average, and up to 0.9 and 1.2; the surface energy is untested."}, "notes": ["The band edges given are the crystal's own.", "The surface stress is rough: in our test on one face of a metal, it went from 0.8 to 1.9 N/m with the mesh and the thickness.", "The cut breaks 3.7 Cu–Te (2.57 Å), 1.9 Mg–Te (2.79 Å) and 1.9 Sn–Te (2.79 Å) bonds per nm², for the two new faces together.", "The slab's two sides differ, so its energy and stress are their means, and any pair of numbers is in the order of the terminations.", "The slab is bare and stoichiometric. A learned potential (PET-OMat) chose its cut and starting positions, from which r²SCAN+rVV10 relaxed it, with its middle held. A reconstruction may have been missed.", "The remaining notes are on the crystal's structure and ground state.", "The ground state's two gaps alone don't show whether spin–orbit coupling has inverted the bands.", "r²SCAN+rVV10 puts Cu's and Ag's filled d levels too high, so such a compound's gap is typically 0.6 to 1.1 eV too narrow, and can close.", "With spin–orbit coupling a gap in r²SCAN+rVV10 is usually too narrow, unless the bands are inverted, so it needn't be nearer the real one than the gap without."], "caution": "Some of these results are doubtful; see the notes after them.", "values": {"mean_surface_energy_J_per_m2": 0.53, "ionisation_energy_eV": [5.37, 5.11], "electron_affinity_eV": [4.97, 4.71], "ionisation_energy_hse06_eV": [5.75, 5.39], "electron_affinity_hse06_eV": [4.81, 4.45], "work_function_eV": [5.37, 5.11], "mean_tensile_surface_stress_averaged_over_directions_N_per_m": 0.5, "outer_atoms_move_out_from_slab_middle_A": [{"Te": {"least": 0.03, "greatest": 0.29}, "Cu": -0.61}, {"Sn": 0.31, "Te": 0.1, "Mg": -0.59}]}, "structure": {"cell": {"a": 6.197, "c": 12.299}, "sites": [["Cu", "4d", 0, 0.5, 0.25], ["Mg", "2a", 0, 0, 0], ["Sn", "2b", 0, 0, 0.5], ["Te", "8i", 0.2497, 0.2497, 0.1405]], "relaxed_in": "r²SCAN+rVV10", "starting_structure": "a calculated one from the Open Quantum Materials Database", "slab": {"atoms": 40, "thickness_A": 21.9, "surface_cell": {"a": 7.55, "b": 7.55, "gamma": 109.1}}}, "ground_state": {"method": "r²SCAN+rVV10", "program": "dft", "energy_above_hull_meV_per_atom": 28, "magnetic_order": "none"}, "notes_on_the_results": {"notes": ["The slab has no gap, because its faces have states of their own or charge passes between them. Moments or a larger reconstruction could open a gap and lower the energy.", "HSE06 was run on a mesh that is coarse for a slab with no gap, so its band edges are less sure.", "The values leave out spin–orbit coupling, which takes the crystal's gap from 0.40 to 0.24 eV, and can move both band edges. If it inverts the bands, the real face may have states that cross the gap."]}, "run_times": {"this_property": ["The learned potential PET-OMat, first guess at the structure, which DFT may not use (8 atoms): 7 s on 4 vCPUs (Intel Xeon).", "The learned potential PET-OMat, screening and relaxations of candidate slabs, 4 runs (at most 128 atoms): from 38 s (1 face) to 4.3 min (13 faces) on 16 vCPUs, summing to 7.2 min.", "r²SCAN+rVV10 relaxation in a fixed cell, 9 runs (cell with vacuum): from 29 s (32 atoms, 16 k-points, 2 steps) to 3.2 min (64 atoms, 8 k-points, 6 steps) on 16 vCPUs, summing to 12 min.", "r²SCAN+rVV10 single point, 10 runs: from 18 s (8 atoms, 128 k-points) to 6.6 min (48 atoms, 12 k-points, cell with vacuum) on 4 vCPUs, summing to 16 min.", "r²SCAN+rVV10 single point, 16 runs: from 27 s (32 atoms, 25 k-points, cell with vacuum) to 5.4 min (64 atoms, 40 k-points, cell with vacuum) on 16 vCPUs, summing to 29 min.", "r²SCAN+rVV10 single point with band energies, 3 runs (cell with vacuum): from 42 s (32 atoms, 25 k-points, bands at 16 k-points) to 5.0 min (64 atoms, 12 k-points, bands at 17 k-points) on 16 vCPUs (AMD EPYC), summing to 9.3 min.", "r²SCAN+rVV10 single point with band energies (8 atoms, 75 k-points, bands at 1 k-point): 9 s on 4 vCPUs (AMD EPYC).", "HSE06 single point with band energies (8 atoms, 75 k-points, bands at 2 k-points): 23 s on 16 vCPUs (AMD EPYC).", "HSE06 single point, 3 runs: from 37 s (8 atoms, 75 k-points) to 20 min (24 atoms, 9 k-points, cell with vacuum) on 16 vCPUs (AMD EPYC), summing to 29 min.", "HSE06 single point, 2 runs (48 atoms, 6 k-points, cell with vacuum): 69 min to 4.9 h each on 32 vCPUs (AMD EPYC).", "Together these used 217 vCPU-hours.", "These runs were for 5 cuts of its faces together."]}}